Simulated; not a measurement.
{"formula": "LaLuO3", "space_group": "Pnma", "property": "point defect", "of": {"defect": "La vacancy"}, "method": {"name": "r²SCAN supercell at one k-point, searched from several starting structures in PBEsol, corrected for its size, and set against HSE06's band edges", "program": "VASP 6.6.1, with our DFT code for the band edges and the permittivity, and pydefect 0.10.1 for the correction", "known_error": "This sort of defect wasn't checked systematically, but donors' levels deeper than 0.1 eV were 0.4 eV from measured ones on average, and anion vacancies' 0.6 eV; formation energies were 0.5 eV off for Schottky and Frenkel pairs, nearly all in halides, and a like calculation of neutral oxygen vacancies was 0.8 eV off."}, "notes": ["Charges from +3 to −3 were calculated, in a supercell of 80 atoms whose images lie 11.6 Å apart. There, at one mean-value k-point, away from Γ, VASP relaxed 41 defect structures with PBEsol, and then, with r²SCAN, the best at each charge that the defect held. A relaxation stops, often at its first step in the second functional, once it is predicted to gain under 4 meV more in the first or 8 meV in the second, and that gain is counted. One that runs out of steps may have up to 50 meV left. The size correction (after Kumagai and Oba) uses a static permittivity of 27 to 39 by axis.", "Only the nearest neighbours are listed, so longer bonds may be left out.", "The remaining notes are on the crystal's structure and ground state.", "The gap in r²SCAN is typically 20 to 30% too narrow, by our tests."], "caution": "Some of these results are doubtful; see the notes after them.", "structure": {"cell": {"a": 6.009, "b": 8.373, "c": 5.818}, "sites": [["La", "4c", 0.0491, 0.25, 0.4856], ["Lu", "4a", 0, 0, 0], ["O", "4c", 0.4498, 0.25, 0.62], ["O", "8d", 0.1963, 0.5637, 0.6947]], "relaxed_in": "r²SCAN", "starting_structure": "a calculated one from the Materials Project"}, "values": {"stable_charges": null, "transition_levels": null, "formation_energy_with_fermi_level_at_valence_band_top_eV": null, "formation_energy_with_fermi_level_in_mid_gap_eV": null}, "ground_state": {"method": "r²SCAN", "program": "our DFT code", "energy_above_hull_meV_per_atom": 0, "magnetic_order": "none"}, "notes_on_the_results": {"notes": ["The band edges are HSE06's, by our DFT code, 6.4 eV apart. Aligned by the mean electrostatic potential, HSE06's valence-band top lies 0.96 eV below r²SCAN's, and its conduction-band bottom 0.70 eV above r²SCAN's, whose gap is 4.70 eV with the supercell's settings. Unless it is said below, a deep level stays put while those edges move, so its depth changes by that edge's shift.", "The defect's levels aren't settled, since at a charge of −1 a run didn't finish or didn't settle.", "The study goes on without counting those runs of the defect, so none of the numbers below is settled. r²SCAN also puts Lu's 4f levels so high that they would take a hole that belongs elsewhere. As the Fermi level rises through the gap, the defect's charge goes from +3 to +1, then −1, then −3. (+3/+1) lies 0.12 eV above the valence-band top and 6.24 eV below the conduction-band bottom. It takes more than one electron at once (negative U), and there the charge +2 lies 0.22 eV higher. (+1/−1) lies 1.11 eV above the valence-band top and 5.26 eV below the conduction-band bottom. It takes more than one electron at once (negative U), and there the charge 0 lies 0.60 eV higher. (−1/−3) lies 1.31 eV above the valence-band top and 5.05 eV below the conduction-band bottom. It takes more than one electron at once, but there the charge −2 lies 0.02 eV higher, so near that a negative U isn't shown.", "At a charge of −3, its 6 nearest O (at first 2.37 to 2.76 Å away) move by 0.2 to 0.5 Å outwards. At a charge of −1, its 6 nearest O (at first 2.37 to 2.76 Å away) move by up to 0.7 Å outwards and 0.2 Å inwards, and two O have formed a bond of 1.54 Å. At a charge of +1, one O atom nearby moves 2.9 Å, into the empty site, and then has 2 O at 1.49 Å. At a charge of +3, one O atom nearby moves 2.9 Å, into the empty site, and then has 2 O at 1.48 Å, and 5 atoms have between them formed 3 O–O bonds of 1.47 to 1.52 Å.", "Formation energy, not settled: −1.11 eV with the Fermi level in mid-gap (3.36 eV at the valence-band top and −10.65 eV at the conduction-band bottom), under the conditions of growth that favour the defect most, with a chemical potential, counted from the element at 0 K, of −7.62 eV for La, in equilibrium with O₂ gas at 1000 K and 1 bar and solid Lu₂O₃ from the Materials Project. Under the conditions that favour it least, it costs 7.62 eV more. Where the energy is below zero, the defect would form until it had moved the Fermi level.", "At a charge of −1 the defect can capture an electron from the conduction-band bottom, which frees 5.03 eV. Its luminescence isn't settled, since its levels aren't, so these numbers are only for information. The atoms then move, by 6.8 amu^½ Å in mass-weighted distance, and give 3.63 eV to phonons, so the emission peaks at 1.40 eV. Of that relaxation, 0.36 eV is the correction for the cell's size, mostly for the ions' polarisation beyond it. The motion and its forces are only those within the cell. By the forces that set off that motion, the phonons' mean energy is 55 meV, and so the Huang–Rhys factor is 65. That makes the band 1.06 eV wide at half its height in the cold, and 1.19 eV at 300 K. The two states' parabolas cross 0.14 eV up, which is the classical barrier to capture without light. Any error in HSE06's gap passes into these energies. This capture is at the level (−1/−2), 1.33 eV above the valence-band top and 5.03 eV below the conduction-band bottom. That isn't among the levels above, since the state at a charge of −2 misses being stable by 0.02 eV where it comes nearest. In that state, with one unpaired electron and 64% of the atoms' spin on two O, its 6 nearest O (at first 2.37 to 2.76 Å away) move by 0.2 to 0.6 Å outwards.", "At a charge of −1 at least one starting structure didn't settle, or rearranged the whole cell, and is left out. At a charge of −1 or above, the vacancy's holes can bond the anions around it in many ways. So further starting structures brought those anions together, or moved one towards the empty site. The most promising new structures, if any, were also relaxed in r²SCAN, and count where it finds them clearly lower. A still lower one isn't ruled out. Much of the conduction-band bottom lies on La, whose 4f levels r²SCAN misplaces, so the defect's levels are less sure than usual. That near the valence-band top, and at so high a charge, (+3/+1) may not lie in the gap at all, given the error of the correction for the cell's size."]}, "run_times": {"this_property": ["Our DFT code, r²SCAN single point (20 atoms, 36 k-points): 9 s on 4 vCPUs (Intel Xeon 6975P-C).", "Our DFT code, HSE06 single point with band energies (20 atoms, 24 k-points, bands at 1 k-point): 79 s on 16 vCPUs (AMD EPYC).", "Our DFT code, r²SCAN single point with band energies (20 atoms, 64 k-points, bands at 4 k-points): 56 s on 4 vCPUs (Intel Xeon).", "Our DFT code, r²SCAN DFPT Γ-point phonons, permittivity and Born charges with their ground state (20 atoms, 36 k-points, further k-points of its own for the field's response): 2.8 min on 4 vCPUs (Intel Xeon 6975P-C).", "pydefect, finite-size charge corrections, 54 runs: 1 to 6 s each on 4 vCPUs, summing to 2.4 min.", "Its runs, timed or not, include those on the perfect crystal, and any on an element, but not those behind its hull of competing phases."]}}